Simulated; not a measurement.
{"formula": "Sr2Pd4Ge3Sb", "space_group": "P-4m2", "property": "Mössbauer parameters", "of": {"nucleus": "121Sb"}, "method": {"name": "r²SCAN", "program": "dft", "known_error": "In our tests its isomer shifts missed 16 measured ones by 0.5 mm/s on average, and its quadrupole couplings missed 83 measured ones of various elements, three of them Sb's, by 10% in the median."}, "notes": ["The parameters are for atoms at rest. Velocities are for the γ ray of 37.13 keV. The coupling is eQVzz, for the ground level's tabulated quadrupole moment Q of −543 mb (Stone, IAEA, INDC(NDS)-0833, 2021).", "The isomer shift is against InSb, from the density at the nucleus by a straight line that is fitted to the measured shifts of 16 sites. In our tests that line put InSb itself at +0.47 mm/s, and not at zero. How well it ranks similar crystals hasn't been tested.", "Spin–orbit coupling is left out, which can move the gradients at and beside Sb. In our tests it moved some heavy elements' by next to nothing, and Bi's in Bi₂Se₃ by over half."], "values": {"sites": {"Sb": {"isomer_shift_mm_per_s": 0.34, "quadrupole_coupling_mm_per_s": 8.41, "Vzz_1e21_V_per_m2": -19.2, "asymmetry": 0, "Vzz_axis": "along c"}}}, "structure": {"cell": {"a": 4.484, "c": 10.304}, "sites": [["Sr", "2g", 0, 0.5, 0.2448], ["Pd", "1a", 0, 0, 0], ["Pd", "1b", 0.5, 0.5, 0], ["Pd", "2g", 0, 0.5, 0.6399], ["Ge", "1c", 0.5, 0.5, 0.5], ["Ge", "2g", 0, 0.5, 0.8842], ["Sb", "1d", 0, 0, 0.5]], "relaxed_in": "r²SCAN", "starting_structure": "a calculated one from the Alexandria database"}, "ground_state": {"method": "r²SCAN", "program": "dft", "energy_above_hull_meV_per_atom": 32, "magnetic_order": "none"}, "notes_on_the_results": {"notes": ["By Löwdin's projections, Sb's valence shell holds 1.52 s and 3.36 p electrons, of which the p orbital along the axis of Vzz holds 1.27 electrons, and the two across it 1.04 each on average. These counts move charge from anions to cations, so they compare only between sites with like neighbours, and to about 0.03 electron. In our tests such counts followed large changes of a gradient, but not always those of about 10%. In a few test crystals an s electron was worth about −19 mm/s of shift, and a p electron +1."]}, "run_times": {"this_property": ["r²SCAN single point with electric field gradients, 2 runs (10 atoms): 18 s (968 k-points) and 29 s (1,960 k-points) on 16 vCPUs (AMD EPYC).", "r²SCAN single point (10 atoms, 432 k-points): 50 s on 4 vCPUs (AMD EPYC).", "Together these used 16 vCPU-minutes."]}}